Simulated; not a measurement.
{"formula": "C5H3NI2", "space_group": "Fmm2", "property": "refractive index and optical absorption", "method": {"name": "r²SCAN+rVV10 by independent particles, moved to HSE06's gap, without excitons, local fields, phonons or spin–orbit coupling", "program": "dft", "known_error": "In our tests on three crystals of molecules or rare-gas atoms the refractive index was 6 to 9% too high, partly because their relaxed cells are denser than the measured ones."}, "notes": ["Local fields, which are strong in a molecule or a molecular ion, would lower the index most along its bonds, and can halve the birefringence.", "The onsets rest on HSE06's gap, which is too narrow in such crystals, and leave out excitons, which lower a real edge and so take back much of that error, or reverse it. In our two tests, that gap lay 0.3 and 0.4 eV above the measured edge of absorption.", "Coordinates of k are in the reciprocal axes of the conventional cell.", "The remaining notes are on the crystal's structure and ground state.", "In a crystal of molecules, the gap in r²SCAN+rVV10 was typically 35 to 45% narrower than by G₀W₀ in our tests."], "structure": {"cell": {"a": 6.649, "b": 17.026, "c": 6.143}, "sites": [["C", "4a", 0, 0, 0], ["C", "8c", 0, 0.0663, 0.3392], ["C", "8c", 0, 0.0706, 0.1137], ["H", "4a", 0, 0, 0.8228], ["H", "8c", 0, 0.1264, 0.0297], ["N", "4a", 0, 0, 0.4509], ["I", "8c", 0, 0.1711, 0.5244]], "relaxed_in": "r²SCAN+rVV10", "starting_structure": "a measured one from the Crystallography Open Database"}, "values": {"refractive_index_at_long_wavelengths": 1.96, "electronic_permittivity": 3.85, "refractive_index_at_589_nm": 2.03, "refractive_index_at_589_nm_by_polarisation": {"along a": 1.72, "along b": 2.26, "along c": 2.07}, "birefringence_at_long_wavelengths": 0.484, "birefringence_at_589_nm": 0.546, "abbe_number": 20, "onset_of_direct_absorption_at_1_per_μm_eV": 4.38, "onset_above_band_gap_eV": 0.52, "onset_of_direct_absorption_at_10_per_μm_eV": 4.43, "direct_absorption_at_589_nm_per_μm": 0, "efficiency_of_an_ideal_solar_cell_0.5_μm_thick_by_direct_absorption_percent": 0.0}, "ground_state": {"method": "r²SCAN+rVV10", "program": "dft", "energy_above_hull_meV_per_atom": 356, "magnetic_order": "none"}, "notes_on_the_results": {"notes": ["Every transition is moved up by 0.78 eV, which makes the least direct gap 4.38 eV, as in HSE06. The band gap in HSE06 is 3.87 eV, and without phonons nothing is absorbed between the two.", "The transition across r²SCAN+rVV10's least direct gap, at a point near k = (0.87, 0, 0), is allowed: its Kane energy 2|p|²/m is 1.64 eV, as a mean over polarisations (0.00 along a, 4.9 along b and 0.00 along c).", "The polarisations' onsets lie close together: their spread, from where one reaches 1 per μm to where all do, is 0.06 eV.", "Up to 11 eV, the mean ε₂, smoothed by 0.1 eV, has peaks of 4.9 at 5.1 eV, 4.9 at 6.1 eV, 4.1 at 6.8 eV and 4.3 at 9.4 eV."]}, "run_times": {"this_property": ["HSE06 single point with band energies (11 atoms, 32 k-points, bands at 4 k-points): 12 s on 16 vCPUs (AMD EPYC).", "r²SCAN+rVV10 single point with independent-particle optics (11 atoms, 100 k-points, 50-point k-mesh for the optics, 68 bands, k·p interpolation between the k-points): 60 s on 4 vCPUs (Intel Xeon).", "r²SCAN+rVV10 single point with independent-particle optics (11 atoms, 100 k-points, 1 k-point for the optics, 21 empty bands): 40 s on 4 vCPUs (Intel Xeon).", "Together these used 9.9 vCPU-minutes."]}}